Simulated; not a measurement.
{"material": "amorphous SiO₂/largely crystalline HfO₂ with an oxide layer of 50% In and 50% Sc", "family": "dipole layers between amorphous silica and largely crystalline hafnia", "design": {"dopant": "In", "codopant": "Sc", "share": 50}, "added_cations_1e14_per_cm2": {"In": 3.63, "Sc": 3.63}, "method": "Learned potentials made this structure. NEP89 quenched the two films, and PET-MAD relaxed them, and then, with every mass set to 25 u, melted the middle of the stack at 5000 K, held it at 3200 K for 4.5 ps, cooled it to 1400 K in 9 ps and then to 100 K, and relaxed it. r²SCAN at 500 eV (PAW, Γ point, dipole correction) then relaxed it for up to 12 steps, towards 0.12 eV/Å. Atoms tagged 0 stayed where the potentials put them, and those tagged 2 moved as one body. The undoped stacks' and crystalline oxides' values were calculated beforehand in the DFT code, with the same PAW files. A threshold shift is the vacuum step of a blank, which is the same stack with a layer of HfO₂, less this stack's.", "check_against_measurements": "This method missed its check: for six elements, differences between mean shifts were 0.32 V off, where 0.25 was allowed and predicting no change gives 0.44. That supports a large change's direction, and not its size. The other quantities are unchecked. No measured shift was compared for In. Measured with Sc alone, in other stacks: −0.05 V for a whole film of its oxide, with fixed charge taken out (Adachi et al., ECS Transactions 11(4), 157, 2007).", "limits": "There is no silicon channel, gate metal or fixed charge, and the layer was put at the interface by hand. The potentials have no explicit long-range electrostatics. PET-MAD's energies favour large dipoles more than r²SCAN's do, so it probably exaggerates differences between layers. The slab's free faces can set its gap. The melt's height is fixed by an assumed volume for each oxide, which the added thickness mostly repeats.", "note": "This is one small glass. Its step scatters from glass to glass by 0.6 to 1.2 V, depending on the layer, so only the mean of many is a prediction. A state's shares are as the DFT code divides it among the atoms, and another division would give other shares.", "zero_of_the_shifts": "The blank only adds HfO₂ to HfO₂, which should shift nothing, yet its vacuum step lies 0.26 ± 0.05 V from that of the stack with no layer, for an unknown cause. So the zero of these shifts is unsure by about that much, and those from the blank were mostly more negative than the measured ones. This layer's mean shift is negative from the blank and positive from the stack with no layer, so the calculation doesn't show which way it moves a threshold.", "threshold_shift_of_all_cells_V": {"mean": -0.08, "standard_error": 0.066, "cells": 127, "mean_from_the_stack_with_no_layer": 0.192}, "r2SCAN": {"vacuum_step_hafnia_less_silica_eV": -1.776, "slab_gap_eV": 3.163, "highest_filled_state_shares": {"Si": 0.03, "O": 0.94, "Hf": 0.01, "Sc": 0.01, "In": 0.01}, "lowest_empty_state_shares": {"Si": 0.03, "O": 0.48, "Hf": 0.05, "Sc": 0.02, "In": 0.43}, "threshold_shift_V": 0.268, "largest_force_left_eV_per_angstrom": 0.112, "dopants": {"In": {"effective_coordination_number": 4.24, "oxygen_bond_angstrom": 2.088, "share_of_its_oxygens_on_Si": 0.62, "share_of_its_oxygens_on_Hf": 0.5}, "Sc": {"effective_coordination_number": 5.52, "oxygen_bond_angstrom": 2.121, "share_of_its_oxygens_on_Si": 0.56, "share_of_its_oxygens_on_Hf": 0.72}}, "Si_O_Si_bridges": 35, "oxygens_on_one_Si": 26, "O_O_bonds": 0}, "structure_from_the_learned_potentials": {"cell_angstrom": [10.5, 10.5, 29.0], "elements": "Si O O O O O O Si O Si O O Si O Si Si O O O O O O O Si O Si Si Si O Si O O Si O Si O O O Si Si O O O O O O Si Si O O O O O O Si Si O O O O O Si Si O O O O Si O Si O Si O Hf Hf O Hf Hf Hf O O Hf Hf O O Hf Hf O Hf O O O O O O O Hf O Hf Hf O O O Hf O O O O O O Hf O O Hf O O O Hf O O O Hf O O O Hf O Hf O O O O O O O Hf Hf O Hf Hf O O O O Sc O O Sc O In Sc O In O O O O In Sc O O O O In", "tags": "00010101010100010110011010101001110000010110100111100011001011001011111012222121222122121121212221111221221122111111122222211221112121211221211111111111111111111111", "positions_angstrom": [[4.192, 7.309, 6.35], [10.113, 2.678, 7.026], [5.676, 0.878, 5.228], [0.308, 2.999, 10.882], [7.445, 2.252, 6.734], [1.07, 4.875, 15.674], [2.158, 2.069, 6.505], [9.942, 0.052, 12.469], [2.629, 6.923, 6.123], [9.479, 10.054, 16.41], [1.363, 6.406, 8.451], [2.096, 4.983, 10.893], [7.486, 5.762, 8.685], [6.693, 7.176, 8.572], [5.198, 10.013, 6.048], [8.474, 0.273, 9.876], [8.448, 8.192, 6.484], [7.691, 5.308, 10.218], [10.363, 6.408, 14.042], [10.499, 6.681, 6.083], [5.989, 3.708, 5.361], [4.931, 0.937, 10.285], [3.398, 1.752, 16.891], [3.377, 1.341, 7.301], [9.957, 1.629, 12.94], [1.363, 6.176, 6.823], [4.292, 3.256, 14.252], [5.959, 2.256, 6.111], [8.651, 8.772, 15.847], [1.162, 3.162, 7.187], [6.44, 9.789, 7.069], [9.95, 6.393, 11.13], [1.736, 3.52, 10.32], [0.743, 9.604, 12.901], [8.837, 1.728, 7.331], [5.156, 6.067, 5.991], [8.263, 9.516, 8.887], [6.666, 4.734, 7.731], [5.213, 7.354, 9.189], [2.165, 2.552, 17.724], [4.788, 8.552, 5.444], [4.374, 3.9, 12.808], [4.753, 6.239, 10.239], [4.737, 2.256, 7.211], [9.755, 0.052, 10.857], [1.644, 3.34, 8.742], [6.424, 5.077, 6.137], [1.022, 5.273, 14.068], [8.584, 0.866, 16.395], [5.135, 9.865, 12.414], [2.53, 5.824, 13.908], [8.926, 6.031, 8.001], [8.643, 1.626, 8.939], [3.774, 10.405, 6.717], [5.666, 10.123, 10.857], [8.629, 5.602, 11.524], [4.245, 7.67, 7.948], [7.83, 5.786, 5.636], [5.346, 8.808, 10.012], [1.404, 4.589, 6.5], [0.698, 3.903, 13.299], [10.143, 3.152, 12.34], [8.938, 6.659, 6.491], [8.978, 0.225, 6.719], [8.842, 4.107, 12.211], [2.813, 1.052, 8.798], [7.866, 6.572, 12.605], [3.343, 1.178, 10.293], [2.956, 2.619, 10.857], [7.035, 6.585, 13.989], [7.216, 0.144, 10.927], [8.029, 9.513, 7.277], [6.625, 7.343, 19.361], [9.654, 1.578, 23.345], [4.406, 9.411, 22.244], [0.908, 7.972, 23.768], [6.155, 1.576, 23.345], [4.187, 9.015, 16.252], [9.654, 6.827, 23.344], [4.296, 9.26, 20.156], [2.656, 8.295, 21.951], [7.904, 9.414, 22.247], [2.656, 6.824, 23.341], [4.379, 4.725, 20.0], [0.902, 5.532, 23.71], [0.905, 4.161, 22.242], [9.73, 5.466, 19.552], [7.9, 5.534, 23.717], [5.49, 1.55, 16.736], [0.966, 9.62, 20.004], [7.906, 2.726, 23.771], [0.831, 6.813, 19.587], [6.156, 3.047, 21.956], [2.717, 9.446, 17.636], [7.906, 7.976, 23.772], [4.405, 7.973, 23.77], [7.904, 4.164, 22.245], [6.939, 2.827, 17.245], [2.89, 9.346, 12.659], [6.073, 9.384, 19.33], [7.96, 9.694, 20.042], [2.655, 3.044, 21.95], [4.403, 2.723, 23.77], [2.909, 5.654, 16.171], [7.9, 0.285, 23.72], [9.643, 0.325, 21.76], [5.843, 8.696, 17.427], [6.329, 5.499, 17.458], [0.908, 2.723, 23.769], [2.651, 0.32, 21.759], [2.469, 5.378, 19.566], [3.01, 9.77, 14.662], [4.194, 4.271, 15.606], [6.715, 4.369, 15.767], [5.745, 2.638, 14.846], [2.77, 6.679, 18.016], [8.681, 3.952, 15.654], [0.906, 9.411, 22.243], [9.654, 8.299, 21.956], [6.15, 0.324, 21.76], [0.902, 0.282, 23.712], [4.405, 4.162, 22.242], [2.652, 5.57, 21.758], [2.051, 1.871, 19.17], [5.44, 0.586, 18.454], [6.156, 6.824, 23.344], [6.149, 5.573, 21.758], [6.204, 5.465, 19.528], [8.77, 9.759, 13.308], [7.879, 6.343, 15.437], [4.406, 0.282, 23.715], [9.059, 6.74, 18.036], [6.156, 8.297, 21.956], [10.04, 9.647, 17.904], [9.643, 5.574, 21.759], [9.144, 2.651, 17.187], [9.671, 0.144, 19.688], [9.655, 3.048, 21.956], [2.655, 1.575, 23.342], [1.157, 8.159, 18.116], [4.405, 5.531, 23.714], [3.987, 7.237, 15.684], [7.909, 4.587, 20.05], [0.868, 4.328, 20.151], [7.334, 7.345, 17.203], [0.296, 10.187, 15.456], [0.64, 7.495, 16.331], [1.998, 1.001, 15.359], [2.53, 4.138, 17.856], [1.241, 6.802, 10.364], [9.773, 5.715, 16.292], [2.634, 7.608, 11.754], [2.874, 0.105, 19.56], [6.129, 5.282, 14.07], [0.862, 2.155, 16.779], [5.592, 10.474, 15.502], [3.093, 2.155, 14.273], [6.764, 9.862, 13.879], [10.269, 8.373, 14.5], [6.234, 7.95, 14.196], [9.276, 1.869, 19.016], [9.963, 4.39, 17.887], [2.636, 0.071, 11.223], [3.794, 5.632, 11.989]]}, "structure_after_r2SCAN": {"cell_angstrom": [10.5, 10.5, 29.0], "elements": "Si O O O O O O Si O Si O O Si O Si Si O O O O O O O Si O Si Si Si O Si O O Si O Si O O O Si Si O O O O O O Si Si O O O O O O Si Si O O O O O Si Si O O O O Si O Si O Si O Hf Hf O Hf Hf Hf O O Hf Hf O O Hf Hf O Hf O O O O O O O Hf O Hf Hf O O O Hf O O O O O O Hf O O Hf O O O Hf O O O Hf O O O Hf O Hf O O O O O O O Hf Hf O Hf Hf O O O O Sc O O Sc O In Sc O In O O O O In Sc O O O O In", "tags": "00010101010100010110011010101001110000010110100111100011001011001011111012222121222122121121212221111221221122111111122222211221112121211221211111111111111111111111", "positions_angstrom": [[4.192, 7.309, 6.35], [10.113, 2.678, 7.026], [5.676, 0.878, 5.228], [0.205, 3.076, 10.833], [7.445, 2.252, 6.734], [1.232, 4.841, 15.609], [2.158, 2.069, 6.505], [9.965, 0.044, 12.427], [2.629, 6.923, 6.123], [9.563, 9.973, 16.28], [1.363, 6.406, 8.451], [2.136, 4.922, 10.899], [7.486, 5.762, 8.685], [6.693, 7.176, 8.572], [5.198, 10.013, 6.048], [8.475, 0.274, 9.868], [8.448, 8.192, 6.484], [7.69, 5.286, 10.214], [10.568, 6.332, 13.891], [10.499, 6.681, 6.083], [5.989, 3.708, 5.361], [4.914, 0.964, 10.309], [3.306, 1.553, 16.814], [3.377, 1.341, 7.301], [9.934, 1.625, 12.888], [1.363, 6.176, 6.823], [4.521, 3.002, 14.028], [5.959, 2.256, 6.111], [8.743, 8.677, 15.751], [1.162, 3.162, 7.187], [6.44, 9.789, 7.069], [9.944, 6.411, 11.081], [1.685, 3.481, 10.323], [0.78, 9.609, 12.828], [8.837, 1.728, 7.331], [5.156, 6.067, 5.991], [8.263, 9.516, 8.887], [6.666, 4.734, 7.731], [5.213, 7.354, 9.189], [2.077, 2.388, 17.593], [4.788, 8.552, 5.444], [4.551, 3.714, 12.622], [4.77, 6.225, 10.224], [4.737, 2.256, 7.211], [9.77, 0.051, 10.818], [1.644, 3.34, 8.742], [6.424, 5.077, 6.137], [1.182, 5.167, 13.991], [8.653, 0.774, 16.215], [5.144, 9.837, 12.385], [2.742, 5.559, 13.837], [8.926, 6.031, 8.001], [8.643, 1.626, 8.939], [3.774, 10.405, 6.717], [5.661, 10.134, 10.834], [8.631, 5.628, 11.504], [4.245, 7.67, 7.948], [7.83, 5.786, 5.636], [5.34, 8.818, 9.989], [1.404, 4.589, 6.5], [0.765, 3.794, 13.275], [10.119, 3.16, 12.331], [8.938, 6.659, 6.491], [8.978, 0.225, 6.719], [8.854, 4.174, 12.28], [2.813, 1.052, 8.798], [7.84, 6.647, 12.533], [3.314, 1.126, 10.296], [2.797, 2.493, 10.936], [7.016, 6.653, 13.919], [7.211, 0.157, 10.914], [8.029, 9.513, 7.277], [6.707, 7.301, 19.179], [9.788, 1.498, 23.156], [4.541, 9.332, 22.055], [1.042, 7.893, 23.579], [6.289, 1.497, 23.156], [4.322, 8.849, 16.069], [9.788, 6.748, 23.154], [4.441, 9.227, 19.966], [2.79, 8.215, 21.762], [8.038, 9.335, 22.058], [2.79, 6.745, 23.152], [4.515, 4.637, 19.813], [1.036, 5.452, 23.521], [1.04, 4.081, 22.053], [9.84, 5.354, 19.369], [8.034, 5.454, 23.528], [5.418, 1.587, 16.58], [1.09, 9.473, 19.837], [8.04, 2.647, 23.582], [0.94, 6.683, 19.393], [6.29, 2.967, 21.766], [2.867, 9.258, 17.477], [8.041, 7.896, 23.582], [4.539, 7.893, 23.58], [8.038, 4.085, 22.056], [6.96, 2.801, 17.031], [2.945, 9.254, 12.583], [6.216, 9.384, 19.144], [8.118, 9.643, 19.846], [2.79, 2.965, 21.761], [4.537, 2.644, 23.58], [3.154, 5.397, 16.047], [8.035, 0.205, 23.53], [9.778, 0.246, 21.571], [5.977, 8.675, 17.264], [6.401, 5.437, 17.254], [1.042, 2.643, 23.58], [2.785, 0.241, 21.57], [2.582, 5.247, 19.39], [3.046, 9.595, 14.581], [4.432, 3.896, 15.532], [6.801, 4.314, 15.544], [6.025, 2.471, 14.527], [2.848, 6.487, 17.814], [8.773, 3.901, 15.486], [1.04, 9.331, 22.054], [9.788, 8.219, 21.767], [6.285, 0.244, 21.57], [1.036, 0.202, 23.523], [4.539, 4.082, 22.053], [2.786, 5.49, 21.569], [1.821, 1.625, 18.991], [5.553, 0.586, 18.249], [6.29, 6.745, 23.155], [6.284, 5.494, 21.568], [6.322, 5.416, 19.334], [8.792, 9.753, 13.255], [7.954, 6.27, 15.254], [4.54, 0.202, 23.526], [9.124, 6.614, 17.877], [6.29, 8.218, 21.767], [10.161, 9.592, 17.758], [9.777, 5.494, 21.569], [9.135, 2.565, 17.016], [9.824, 0.123, 19.509], [9.789, 2.969, 21.767], [2.79, 1.496, 23.153], [1.26, 8.047, 17.946], [4.539, 5.451, 23.525], [4.132, 7.027, 15.583], [8.013, 4.514, 19.863], [0.983, 4.209, 19.97], [7.431, 7.297, 17.025], [0.374, 10.098, 15.329], [0.65, 7.455, 16.185], [2.063, 0.865, 15.212], [2.629, 3.918, 17.746], [1.278, 6.744, 10.375], [9.868, 5.619, 16.155], [2.663, 7.495, 11.799], [2.942, -0.015, 19.362], [6.028, 5.397, 13.976], [0.838, 2.079, 16.559], [5.559, 10.483, 15.418], [3.333, 1.9, 14.133], [6.802, 9.98, 13.82], [10.34, 8.29, 14.377], [6.299, 8.046, 14.264], [9.265, 1.808, 18.844], [10.059, 4.273, 17.713], [2.659, -0.092, 11.1], [3.91, 5.496, 11.946]]}, "run_times": ["melt and quench of 2 cells with the learned potential PET-MAD, 64 runs (164 atoms): 2,557 to 7,213 s each on 4 vCPUs (AMD EPYC, Intel Xeon).", "r²SCAN relaxation, 128 runs (164 atoms): 101 to 719 s each on 16 vCPUs (AMD EPYC, Intel Xeon).", "HSE06 single point, 4 runs (164 atoms): 594 to 761 s each on 16 vCPUs (AMD EPYC, Intel Xeon)."]}